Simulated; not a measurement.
{"formula": "Ba4NpPu3O12", "space_group": "R-3", "property": "magnetic ground state among collinear orders", "method": {"name": "r²SCAN+U (U = 1 eV on Np and 1 eV on Pu)", "program": "dft", "known_error": "Our tests don't give its error for the magnetic order of a compound of Np or Pu, and it can choose the wrong order, or give one to a crystal that really has none."}, "notes": ["The moments are spins alone, and a site's is that within a sphere whose radius is about 0.4 of its atom's shortest bond.", "A label such as O1 counts that element's sites, in the structure's order.", "The values with spin–orbit coupling rest on a further run, with no atom moved and the spins started along c. All the others leave it out. A small change in an actinide's spin doesn't show that the coupling matters little.", "The moments on neptunium and plutonium are the spins alone, without the orbital moment, which opposes the spin and is usually as large or larger. The real moments on neptunium and plutonium, and their order, may be quite different, or they may vanish.", "With spin–orbit coupling a gap in r²SCAN+U is usually too narrow, so it needn't be nearer the real one than the gap without."], "caution": "Some of these results are doubtful; see the notes after them.", "values": {"magnetic_order": "ferrimagnetic", "kind_of_order_is_decided_in_this_method": true, "net_moment_μB_per_formula_unit": 9.0, "magnetisation_T": 0.31, "site_moments_μB": {"Np": -2.6, "Pu": 3.57, "O1": -0.04}, "with_spin_orbit": {"sizes_of_spin_moments_μB": {"Np": 2.45, "Pu": 3.38}, "net_spin_moment_μB_per_formula_unit": 8.64}, "without_it_on_the_same_k_points": {"sizes_of_spin_moments_μB": {"Np": 2.6, "Pu": 3.57}, "net_spin_moment_μB_per_formula_unit": 9.0}, "list_of_orders": [{"order": "the ground state's order (spins opposed in all of the Np–Pu pairs at 4.40 Å and none of the Pu–Pu pairs at 4.40 Å)", "energy_meV_per_magnetic_atom": -5.0}, {"order": "parallel spins", "energy_meV_per_magnetic_atom": 0}, {"order": "spins opposed in 2/3 of the Np–Pu pairs at 4.40 Å and 1/3 of the Pu–Pu pairs at 4.40 Å", "energy_meV_per_magnetic_atom": 0.7}, {"order": "spins opposed in all of the Np–Pu pairs at 4.40 Å and all of the Pu–Pu pairs at 4.40 Å", "energy_meV_per_magnetic_atom": 7.5}]}, "structure": {"cell": {"a": 12.466, "c": 7.619}, "sites": [["Ba", "3a", 0, 0, 0], ["Ba", "9e", 0.5, 0, 0], ["Np", "3b", 0, 0, 0.5], ["Pu", "9d", 0.5, 0, 0.5], ["O", "18f", 0.0185, 0.2588, 0.037], ["O", "18f", 0.0522, 0.1649, 0.6708]], "relaxed_in": "r²SCAN+U (U = 1 eV on Np and 1 eV on Pu)", "starting_structure": "a calculated one from the Alexandria database"}, "ground_state": {"method": "r²SCAN+U", "program": "dft", "energy_above_hull_meV_per_atom": 17}, "notes_on_the_results": {"notes": ["By their coarse meshes of k-points, the list's energies can be several meV off.", "The crystal's relaxation began in space group Im-3m with 20 atoms in the primitive cell, and didn't keep that symmetry.", "Spins are opposed in all of the Np–Pu pairs at 4.40 Å and in none of the Pu–Pu pairs at 4.40 Å. The pairs that O bridges at over 140° are Np–O–Pu at 4.40 Å (160°), all opposed; and Pu–O–Pu at 4.40 Å (162°), all parallel.", "This is the lowest state found from eight collinear starts. The list's distances and energies, per Np or Pu atom, are from rougher runs with fewer k-points, on the structure relaxed from parallel spins. With the full k-points, and relaxed only where that promised a gain, this state lies 5.0 meV per Np or Pu atom below parallel spins. Relaxing this order promised next to no gain, so its structure is the one to which the parallel start relaxed. The list leaves out further states, from +2.1 up.", "The electrons with a U may settle in several states, and this is the lowest that a search found in this cell. The orbitals with a U have less symmetry than the starting structure, and the atoms were free to follow. An order of f orbitals can distort a crystal far more here than it really does. A run that starts from free atoms' orbitals, with high parallel spins, ends instead in a metal. That lies 54 meV per atom above the lowest state that a search of the orbitals finds, with both on a starting guess that a learned potential had relaxed and DFT hadn't."]}}